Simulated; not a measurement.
{"formula": "La3Y13O24", "space_group": "C2", "property": "large polarons", "method": {"name": "r²SCAN, by Fröhlich's model and Feynman's solution of it, from the band masses, the Born charges and the vibrations at Γ", "program": "dft", "known_error": "In our tests on six simple semiconductors and halides, the electrons' coupling lay within 20% of the value that follows from measurements in five (listed by Devreese, arXiv:cond-mat/0004497) and was half of it in CuCl (whose measured phonon we took from memory), and holes, edges of d or f bands and compounds of Pb, Bi or Po weren't tested."}, "notes": ["Masses are in electron masses, at the polar phonons' energy from each band edge, and α is the Fröhlich coupling. The model leaves out short-range forces, which can trap a carrier whatever its α.", "Here k is in the reciprocal vectors of the cell that is given.", "The remaining notes are on the crystal's structure and ground state.", "The gap in r²SCAN is typically 20 to 30% too narrow, by our tests."], "structure": {"cell": {"a": 15.157, "b": 10.759, "c": 10.746, "beta": 134.78}, "sites": [["La", "2a", 0, 0, 0], ["La", "4c", 0.2199, 0.5264, 0.9707], ["Y", "2a", 0, 0.4899, 0], ["Y", "2b", 0, 0.0599, 0.5], ["Y", "2b", 0, 0.5624, 0.5], ["Y", "4c", 0.0048, 0.7742, 0.2538], ["Y", "4c", 0.0065, 0.2806, 0.2618], ["Y", "4c", 0.2191, 0.0282, 0.4716], ["Y", "4c", 0.2476, 0.7792, 0.7123], ["Y", "4c", 0.2492, 0.2751, 0.7792], ["O", "4c", 0.0971, 0.406, 0.7005], ["O", "4c", 0.0968, 0.6467, 0.9926], ["O", "4c", 0.098, 0.9076, 0.4873], ["O", "4c", 0.1056, 0.153, 0.2232], ["O", "4c", 0.1229, 0.1422, 0.771], ["O", "4c", 0.1275, 0.9043, 0.9759], ["O", "4c", 0.1298, 0.636, 0.478], ["O", "4c", 0.131, 0.4204, 0.2822], ["O", "4c", 0.1329, 0.3649, 0.0162], ["O", "4c", 0.134, 0.6855, 0.7497], ["O", "4c", 0.1421, 0.1761, 0.5242], ["O", "4c", 0.1487, 0.8749, 0.2736]], "relaxed_in": "r²SCAN", "starting_structure": "a guess, made by putting other elements into another crystal's structure, and relaxing or resizing it with learned potentials"}, "values": {"electron_frohlich_coupling": 2.12, "electron_polaron_binding_meV": 154, "electron_polaron_mass_m_e": 1.0, "hole_frohlich_coupling": 5.63, "hole_polaron_binding_meV": null, "hole_polaron_mass_m_e": null, "mean_longitudinal_polar_phonon_meV": 71}, "ground_state": {"method": "r²SCAN", "program": "dft", "energy_above_hull_meV_per_atom": 17, "magnetic_order": "none"}, "notes_on_the_results": {"notes": ["ε∞ is 3.82 and ε₀ is 13.8, and 1/ε∞ − 1/ε₀, as a mean over directions, is 0.189. The longitudinal polar modes that screen most lie at about 70 meV.", "Electrons, at Γ: the conductivity mass is 0.68, and α uses ⟨√m⟩² = 0.65. Summed over the polar modes, α is 2.12, and with a mean phonon of 71 meV the length √(ħ/2mω) is 9.1 Å. The polaron is bound by 154 meV, and its mass is 1.0.", "Holes, at a point near k = (0.76, 0, −0.02): the conductivity mass is 4.7, and α uses ⟨√m⟩² = 4.6. Summed over the polar modes, α is 5.63, and with a mean phonon of 71 meV the length √(ħ/2mω) is 3.4 Å. The polaron is bound by 441 meV, and its mass is 30. With the band's anisotropy, the coupling adds to the polaron's mass, to first order, as α = 6.20 would in a round band. By direction and band, the masses run from about 2.9 to 13 or more, so one mass stands for them only roughly. The polaron's binding and mass count as no value, since so strongly coupled a carrier may well trap itself and hop, which a large polaron's model doesn't describe.", "Each band within 0.12 eV of an edge is calculated out to 0.4 Å⁻¹ from it, and interpolated smoothly between the calculated directions. The conductivity mass is from the carriers' mean squared speed in those bands, by Boltzmann's weights. Their kT is set to two fifths of the phonons' energy, so that a parabolic band's current would be carried at that energy.", "For the coupling and the range of masses, a band is taken as a parabola in each direction, which understates α and the polaron's mass where it flattens further out. Where it doesn't reach the phonons' energy, the parabola is fitted where it comes nearest to that, and is rough. In the coupling, a split-off band counts by its Boltzmann factor at 300 K, or is left out if it's over 0.04 eV away and flat in some direction. A polaron's mass is the conductivity mass times the factor that Feynman's whole solution gives for the ellipsoid that best fits its band."]}, "run_times": {"this_property": ["r²SCAN DFPT Γ-point phonons, permittivity and Born charges with their ground state (40 atoms, 24 k-points, further k-points of its own for the field's response): 4.1 min on 16 vCPUs (AMD EPYC).", "r²SCAN single point with band energies, 3 runs (40 atoms, 24 k-points): from 15 s (bands at 1 k-point) to 2.6 min (bands at 197 k-points) on 16 vCPUs (AMD EPYC), summing to 4.5 min.", "Together these used 2.3 vCPU-hours."]}}